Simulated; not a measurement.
{"formula": "MgMn2(BO3)2", "space_group": "R3", "property": "magnetic ground state among collinear orders", "method": {"name": "r²SCAN+U (U = 1.7 eV on Mn)", "program": "dft", "known_error": "On oxides and halides with a U in our tests, it told rightly whether a magnet has a net moment or is an antiferromagnet in 158 of 184, missed measured ordered moments by 0.3 μB on average, and gave an order to 10 of 11 that really have none. Its competing phases and elements may have used any of our builds. Put on one zero, their energies agreed within 0.13 meV per atom in nine of ten, but about one magnetic run in fifty ended in another state."}, "notes": ["The moments are spins alone, and a site's is that within a sphere whose radius is about 0.4 of its atom's shortest bond.", "A label such as Mn2 counts that element's sites, in the structure's order.", "In our tests on oxides of divalent Mn or Ni, the gap in r²SCAN with a U was mostly too narrow, by up to 1.8 eV."], "caution": "Some of these results are doubtful; see the notes after them.", "values": {"magnetic_order": "ferrimagnetic", "kind_of_order_is_decided_in_this_method": true, "net_moment_μB_per_formula_unit": 0.0, "site_moments_μB": {"Mn2": 4.15, "Mn1": -4.29}, "list_of_orders": [{"order": "the ground state's order (spins opposed in all of the Mn1–Mn2 pairs at 3.06 Å and all at 3.66 Å)", "energy_meV_per_magnetic_atom": -16.7}, {"order": "spins opposed in none of the Mn1–Mn2 pairs at 3.06 Å and all at 3.66 Å", "energy_meV_per_magnetic_atom": -13.7}, {"order": "spins opposed in all of the Mn1–Mn2 pairs at 3.06 Å and 2/3 at 3.66 Å", "energy_meV_per_magnetic_atom": -13.3}, {"order": "spins opposed in all of the Mn1–Mn2 pairs at 3.06 Å and 1/3 at 3.66 Å", "energy_meV_per_magnetic_atom": -10.7}, {"order": "parallel spins", "energy_meV_per_magnetic_atom": 0}]}, "structure": {"cell": {"a": 4.849, "c": 16.235}, "sites": [["Mg", "3a", 0, 0, 0], ["Mn", "3a", 0, 0, 0.1891], ["Mn", "3a", 0, 0, 0.3767], ["B", "3a", 0, 0, 0.6059], ["B", "3a", 0, 0, 0.766], ["O", "9b", 0.0288, 0.6236, 0.4301], ["O", "9b", 0.0553, 0.373, 0.2746]], "relaxed_in": "r²SCAN+U (U = 1.7 eV on Mn)", "starting_structure": "a calculated one from the Materials Project"}, "ground_state": {"method": "r²SCAN+U", "program": "dft", "energy_above_hull_meV_per_atom": 37}, "notes_on_the_results": {"notes": ["By their coarse meshes of k-points, the list's energies can be several meV off.", "The crystal's relaxation moved far from the starting structure.", "The crystal's relaxation began in space group P1 with 11 atoms in the primitive cell, and ended within 0.03 Å of the higher symmetry of space group R3.", "Spins are opposed in all of the Mn1–Mn2 pairs at 3.05 Å and in all at 3.67 Å.", "This is the lowest state found from 13 collinear starts. The list's distances and energies, per Mn, are from rougher runs with fewer k-points, on the structure relaxed from parallel spins. With the two compared states relaxed and with the full k-points, this state lies 17.0 meV per Mn below parallel spins. The list leaves out further states, from −10.1 up."]}}